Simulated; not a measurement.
{"formula": "Ag2SbPS4", "space_group": "Cm", "property": "refractive index and optical absorption", "method": {"name": "r²SCAN by independent particles, moved to HSE06's gap, without excitons, local fields, phonons or spin–orbit coupling", "program": "dft", "known_error": "In our tests on 54 crystals with direct gaps over 1.2 eV, it missed the refractive index measured below the gap by 3% on average, while Abbe numbers were about a quarter too high, and absorption near the edge was often only half the measured."}, "notes": ["Local fields, which are strong in a molecule or a molecular ion, would lower the index most along its bonds, and can halve the birefringence. If p, d or f levels of Sb form a band edge, spin–orbit coupling mixes them, which can brighten a weak or forbidden transition, though not one that parity forbids, and can shrink the spread between polarisations.", "The onsets share the error of HSE06's gap. In our tests on 80 compounds of Cu or Ag, HSE06 missed the measured gap by 0.35 eV on average, and was usually too narrow.", "Coordinates of k are in the reciprocal axes of the conventional cell.", "The remaining notes are on the crystal's structure and ground state.", "r²SCAN puts Cu's and Ag's filled d levels too high, so such a compound's gap is typically 0.6 to 1.1 eV too narrow, and can close."], "caution": "Some of these results are doubtful; see the notes after them.", "values": {"refractive_index_at_long_wavelengths": 2.83, "electronic_permittivity": 8.01, "refractive_index_at_589_nm": 3.37, "refractive_index_at_589_nm_by_polarisation": {"nearly perpendicular to the bc plane": 3.14, "along b": 3.16, "at 9° from c": 3.77}, "birefringence_at_long_wavelengths": 0.341, "birefringence_at_589_nm": 0.628, "abbe_number": null, "onset_of_direct_absorption_at_1_per_μm_eV": 2.06, "onset_above_band_gap_eV": 0.12, "onset_of_direct_absorption_at_10_per_μm_eV": 2.39, "direct_absorption_at_589_nm_per_μm": 2.0, "efficiency_of_an_ideal_solar_cell_0.5_μm_thick_by_direct_absorption_percent": 19.8}, "structure": {"cell": {"a": 11.974, "b": 7.277, "c": 9.478, "beta": 115.66}, "sites": [["Ag", "2a", 0, 0, 0], ["Ag", "2a", 0.5009, 0, 0.2618], ["Ag", "4b", 0.2141, 0.2974, 0.0863], ["Sb", "4b", 0.342, 0.2543, 0.6052], ["P", "2a", 0.0246, 0, 0.4116], ["P", "2a", 0.4226, 0, 0.9829], ["S", "2a", 0.1238, 0, 0.2771], ["S", "2a", 0.5519, 0, 0.8869], ["S", "2a", 0.6827, 0, 0.5262], ["S", "2a", 0.9996, 0, 0.7329], ["S", "4b", 0.3139, 0.2325, 0.8827], ["S", "4b", 0.3964, 0.2749, 0.3448]], "relaxed_in": "r²SCAN", "starting_structure": "a calculated one from the Alexandria database"}, "ground_state": {"method": "r²SCAN", "program": "dft", "energy_above_hull_meV_per_atom": 71, "magnetic_order": "none"}, "notes_on_the_results": {"notes": ["Every transition is moved up by 0.52 eV, which makes the least direct gap 2.01 eV, as in HSE06. The band gap in HSE06 is 1.94 eV, and without phonons nothing is absorbed between the two.", "The transition across r²SCAN's least direct gap, at the zone-boundary point k = (1, 0, 0), is forbidden or nearly so: its Kane energy 2|p|²/m is under 0.01 eV. The first transition at that point whose mean Kane energy is 1 eV or more lies 1.77 eV higher.", "Some polarisation reaches 1 per μm at 2.04 eV, and at 2.21 eV all of them do, a spread of 0.17 eV. The first polarisation lies at 17° from a and the last at 51° from c, 82° apart.", "Up to 9 eV, the mean ε₂, smoothed by 0.1 eV, has peaks of 8.8 at 4.0 eV and 8.8 at 5.2 eV.", "Light of 589 nm lies above the direct gap, so the index there is the real part of a complex one, which we haven't tested and which can change fast with the wavelength. The mean index rises by 0.3676 from 656 to 486 nm, for an Abbe number of 6.5, which doesn't count, since the crystal absorbs at or near those wavelengths.", "Sunlight (AM1.5G) offers 16.0 mA/cm² above the band gap of 1.94 eV, of which a film 500 nm thick on a mirror, with no reflection at its front, absorbs 13.2 by direct transitions. With only the radiative loss of a perfect absorber with that gap, a film's efficiency would be 19.8%.", "The remaining notes are on the crystal's structure and ground state.", "Started from a learned potential's guess instead, DFT relaxes the crystal into another form, with space group Cm and 23.04 Å³ per atom, which is 4 meV per atom lower."]}, "run_times": {"this_property": ["HSE06 single point with band energies (16 atoms, 48 k-points, bands at 8 k-points): 52 s on 16 vCPUs (AMD EPYC).", "r²SCAN single point with independent-particle optics (16 atoms, 48 k-points, 151 bands, k·p interpolation between the k-points): 86 s on 4 vCPUs (AMD EPYC).", "r²SCAN single point with independent-particle optics (16 atoms, 48 k-points, 1 k-point for the optics, 24 empty bands): 35 s on 4 vCPUs (AMD EPYC).", "Together these used 22 vCPU-minutes."]}}